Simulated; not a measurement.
{"formula": "Ta4AlB", "space_group": "P4/mcc", "property": "relaxed structure and formation energy", "method": {"name": "r²SCAN", "program": "dft", "known_error": "On alloys and other crystals with few anions or none in our tests, it missed measured formation enthalpies by 0.05 eV per atom and volumes by 1.5% on average. Its competing phases and elements may have used any of our builds. Put on one zero, their energies agreed within 0.13 meV per atom in nine of ten, but about one magnetic run in fifty ended in another state."}, "notes": ["A learned potential took the relaxation's first steps, and DFT finished it. No distortion of lower symmetry was looked for, except any that an order of spins or orbitals brings, so the crystal may be unstable against one.", "The values with spin–orbit coupling rest on a further run, with no atom moved. All the others leave it out.", "The hull is built from a list of measured and predicted phases of these elements, in the same method. Most of those were relaxed by a learned potential and then loosely by DFT, which in a few left the potential's cell as it was.", "In our tests the cohesive energies of 22 transition metals missed by 0.4 eV per atom on average, and a compound carries its elements' errors in proportion.", "The states at the Fermi level are averaged over about 0.1 eV.", "The formation energy is relative to bcc Ta, fcc Al and α-rhombohedral B.", "Our list of phases has no other structure of this formula, so none was compared."], "structure": {"cell": {"a": 6.055, "c": 5.012}, "sites": [["Ta", "8m", 0.1837, 0.3625, 0], ["Al", "2a", 0, 0, 0.25], ["B", "2c", 0.5, 0.5, 0.25]], "relaxed_in": "r²SCAN", "before_relaxation": {"source": "a calculated one from the Alexandria database", "space_group": "P4/mcc", "cell": {"a": 6.08, "c": 5.047}, "sites": [["Ta", "8m", 0.1846, 0.363, 0], ["Al", "2a", 0, 0, 0.25], ["B", "2c", 0.5, 0.5, 0.25]]}}, "values": {"formation_energy_eV_per_atom": -0.45, "energy_above_hull_meV_per_atom": 12, "cohesive_energy_eV_per_atom": 7.38, "band_gap_eV": 0.0, "states_at_fermi_level_per_eV_per_atom": 0.45, "unenhanced_sommerfeld_coefficient_mJ_per_K2_per_mol_of_atoms": 1.06, "density_g_per_cm3": 13.76, "volume_Å3_per_atom": 15.31, "magnetic_order": "none", "formation_energy_with_spin_orbit_eV_per_atom": -0.456, "band_gap_with_spin_orbit_eV": 0.0, "states_at_fermi_level_with_spin_orbit_per_eV_per_atom": 0.46, "dimensions_of_bonding": 3, "is_polar": false, "nearest_neighbours_Å": {"Ta–B": 2.44, "Al–Al": 2.51}, "neighbours": {"Ta": "2 B at 2.44 Å (62° apart), 2 Al at 2.76 Å and 11 Ta at 2.78 to 3.48 Å", "Al": "2 Al at 2.51 Å (180° apart) and 8 Ta at 2.76 Å", "B": "8 Ta at 2.44 Å [BTa₈ square antiprism]"}, "lowest_mixture_of_other_formulas": [{"formula": "Ta2Al", "space_group": "P4_2/mnm", "share_of_atoms": 0.45, "formation_energy_eV_per_atom": -0.302, "structure_is_from": "the Materials Project"}, {"formula": "Ta3B2", "space_group": "P4/mbm", "share_of_atoms": 0.417, "formation_energy_eV_per_atom": -0.741, "structure_is_from": "the Materials Project"}, {"formula": "Ta7Al", "space_group": "F4_132", "share_of_atoms": 0.133, "formation_energy_eV_per_atom": -0.124, "structure_is_from": "our own calculations"}], "energy_above_that_mixture_meV_per_atom": 12}, "notes_on_the_results": {"notes": ["The relaxed crystal is itself among the listed phases, one from Alexandria.", "No lower state came from starting with parallel spins."]}, "run_times": {"relaxation_and_ground_state": ["The learned potential PET-MAD, first guess at the structure, which DFT may not use (12 atoms): 14 s on 4 vCPUs (AMD EPYC).", "r²SCAN single point, 5 runs (12 atoms): from 5 s (160 k-points, light settings) to 13 s (160 k-points, spin-polarised, light settings) on 4 vCPUs (AMD EPYC), summing to 52 s.", "r²SCAN relaxation, 2 runs (12 atoms): 8 s (200 k-points, 6 steps) and 10 s (448 k-points, 4 steps) on 16 vCPUs (AMD EPYC).", "r²SCAN single point with band energies (12 atoms, 250 k-points, bands at 138 k-points): 8 s on 16 vCPUs (AMD EPYC).", "r²SCAN single point with density of states (12 atoms, 108 k-points, 864-point k-mesh for the density of states): 9 s on 4 vCPUs (AMD EPYC).", "r²SCAN+SOC single point with density of states (12 atoms, 108 k-points, 864-point k-mesh for the density of states): 13 s on 16 vCPUs (AMD EPYC).", "Together these used 15 vCPU-minutes."]}}